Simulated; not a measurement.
{"formula": "ZnSnGe2O6", "space_group": "C2/c", "property": "band gap", "method": {"name": "HSE06, without phonons or spin–orbit coupling, but for the values that name the coupling", "program": "dft", "known_error": "In our tests on 31 oxides and halides of Zn, Cd, Ga, In, Ge, Sn or Sb, HSE06's gap was nearly always narrower than the measured one, by 0.55 eV on average."}, "notes": ["HSE06's band edges were sought on its k-mesh, at points where the ground state's bands lie at or near their edges, and where its own levels pointed to a narrower gap. So a place that symmetry doesn't fix is usually taken from those bands, and is only rough.", "The change that spin–orbit coupling makes to the gap is from HSE06 made self-consistent with it.", "Coordinates of k are in the reciprocal axes of the conventional cell."], "caution": "The crystal's structure or ground state is in some doubt; see the notes after the results.", "values": {"band_gap_eV": 3.33, "gap_type": "indirect", "valence_top_at": "Γ", "conduction_bottom_at": "near k = (0.63, 0, −0.02)", "least_direct_gap_eV": 3.43, "least_direct_gap_at": "near k = (0.51, 0, 0)", "band_gap_with_spin_orbit_eV": 3.32, "least_direct_gap_with_spin_orbit_eV": 3.42}, "structure": {"cell": {"a": 10.976, "b": 10.088, "c": 5.618, "beta": 109.68}, "sites": [["Zn", "4e", 0, 0.2817, 0.25], ["Sn", "4e", 0, 0.8534, 0.25], ["Ge", "8f", 0.2249, 0.4036, 0.7038], ["O", "8f", 0.0854, 0.3047, 0.6101], ["O", "8f", 0.1367, 0.1874, 0.1521], ["O", "8f", 0.2114, 0.5337, 0.9012]], "relaxed_in": "r²SCAN", "starting_structure": "a calculated one from the Materials Project"}, "ground_state": {"method": "r²SCAN", "program": "dft", "energy_above_hull_meV_per_atom": 106, "band_gap_eV": 2.66, "band_gap_with_spin_orbit_eV": 2.65, "magnetic_order": "none"}, "notes_on_the_results": {"notes": ["The remaining notes are on the crystal's structure and ground state.", "The crystal's relaxation moved far from the starting structure.", "Learned potentials relaxed some other structures of this formula and put them higher, and DFT didn't calculate them, so one may still be lower."]}, "run_times": {"this_property": ["HSE06 single point with band energies, 2 runs (20 atoms): 14 s (12 k-points, bands at 2 k-points) and 39 s (36 k-points, bands at 6 k-points) on 16 vCPUs (Intel Xeon).", "HSE06+SOC single point with band energies (20 atoms, 12 k-points, bands at 2 k-points): 1.7 min on 32 vCPUs (Intel Xeon).", "Together these used 70 vCPU-minutes."]}}